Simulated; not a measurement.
{"film": "amorphous In–Ga–Zn oxide (In:Ga:Zn = 1:4:1)", "defect": "one F in place of an O", "series": "F atoms in place of O in amorphous In–Ga–Zn oxide (In:Ga:Zn = 1:4:1), from site to site", "method": "Plane-wave PAW DFT in our DFT code, at the one k-point (¼, ¼, ¼) and at the film's own fixed lattice. r²SCAN found the structures, with the middle of a smooth cutoff at 330 eV in the searches and then at 540 eV. HSE06, DD-PBE0 and HISS are single points at those structures, at 510 eV. DD-PBE0 has 1/ε∞ = 0.294 of exact exchange, by the film's calculated ε∞, and HISS is a double range-separated hybrid. An even number of electrons was relaxed without spin, and then tested for a lower magnetic state in r²SCAN, but not in the hybrids. \"HSE06, relaxed\" is no single point, but has each structure converged again in HSE06. At each charge DFT relaxed starting structures about the site. Where a first round of those gave a form of the wanted sort, with an even number of electrons, a learned potential proposed more. The lowest form of that sort was taken, which needn't be the lowest in the cell. Where hops were searched, it then settled, step by step, into any lower minimum that it reaches with its charge kept, either over less than 0.2 eV or, if that minimum is no hop away, by a way no higher than its lowest hop. The film wasn't annealed about it. At +1 it's the ion F⁻ at the chosen O's site, or within 2.5 Å of it. At −1, r²SCAN searched for a form that traps two further electrons on metals, of which one lies within 4.2 Å of that site or of the ion. Where there is none, or the level (+1/−1) lies over the conduction edge, it's a shallow donor as far as this search shows, and any such trap is at most metastable. Its starts had the ion at or beside its site, so that form and level are for an ion that has had no time to diffuse away. Parting into a neutral vacancy and a distant ion is often lower, and is estimated apart, where both were calculated. That adds the vacancy's formation energy to that of the added ion that is its cell's lowest in r²SCAN, with no interaction or barrier. Charge 0 wasn't searched, since all three traps of one electron that we tested gave it to the band in a larger cell. A formation energy has the Fermi level at the same method's conduction edge, counts F from ½F₂ and O from ½O₂ at rest, and has Kumagai and Oba's correction for a charge's images. A level (q/q′) is the Fermi level at which those charges' lowest forms tie. Unless they say otherwise, levels are counted from the same method's conduction edge in the perfect cell, with its atoms at rest, so a positive one is in the band. The valence edge is that cell's highest filled level, and a level under it means that the holes would rather be in the band. Two charges' forms may lie at different places, and what is calculated from both then includes the energy of that move. The edges are from a 2×2×2 mesh through Γ. Electrons that spread over more than a quarter of the atoms are the band's, and give no value. Atoms' charges and spins, lengths and harmonic wavenumbers are r²SCAN's, the last with all but the defect's own atoms held. A free energy adds the ideal gases, those atoms' modes and an O₂'s spin states, less the chosen O's three modes for each O of the film that those atoms include or replace, and no other change in the film's vibrations or edges. To see whether the glass itself had relaxed, each of r²SCAN's forms was undone and relaxed, which can miss a gain. A form one hop away wasn't, and may include one. It's the end of a hop that was recorded, and others may end lower. In, Ga and Zn count as bonded to O, F or N within 2.65, 2.35 and 2.5 Å, and to Cl within 0.35 more. Two anions are bonded within 2.1 Å, or 2.3 with Cl. A metal's count of O leaves out an added O₂. Its bond to O is broken or made if it passes that length by 0.15 Å on both sides. Coordinates are in Å from the middle of the defect's anions, or from the O that has most of a lone hole, as are a form's distances to the chosen site and to other forms. The film's change leaves out any atom that is added or taken out, with its bonds.", "film's_making": "The film is modelled by 8 cubic, periodic and stoichiometric cells of 174 atoms, with no surface and no hydrogen of their own. A learned potential cooled each from a melt, at 10 K/ps from 1,900 to 700 K, at no pressure. r²SCAN relaxed the cells to zero pressure, though a cube keeps a shear stress of about 1 GPa, and aged them: it put a vacancy (neutral, and +2) or a proton at each O, or a hydride beside each metal atom, relaxed, undid that and relaxed again, and kept any form that was over 0.04 eV lower with no O–O or metal–metal bond. A wider search can still find lower ones. A sputtered or ALD film isn't made so, and its structure may differ.", "known_errors": "At 30 sites of ten such defects in three compositions, r²SCAN's search was repeated with up to twice the starts and other random shakes. Of their 55 forms, 51 kept their energy within 0.05 eV. The other four differed by 0.3 to 0.5 eV (20 to 35% of r²SCAN's mean gap), two each way, so a search can miss a lower form. The two that fell were among the five traps beside F or Cl, so the level (+1/−1) may well be too high, there by 0.15 eV. In cells four times as large, relaxed again in r²SCAN at the lower cutoff and with no new search, 55 formation energies moved by 0.13 eV, and 39 levels by 0.12 (root mean squares; both about 9% of that gap). Those of charged added O, of two holes and of two trapped electrons moved by up to 0.5. At the same structures, 16 r²SCAN levels differed in VASP by 0.04 eV, and 47 formation energies by 0.08 (root mean squares; 3 and 6% of that gap). From each method's conduction edge, 27 two-electron levels of added O, and of N, F or Cl in an O's place, lay on average 0.60 eV higher in r²SCAN than in the RPA with G₀W₀'s edge, and 0.42 higher in HSE06 (20 and 14% of G₀W₀'s gap). DD-PBE0's and HISS's differed from the RPA's by 2 and 4% of it (root mean squares).", "lab_check": "No energy or level of this defect in an amorphous film was compared with a measurement, so those and their trends with composition are unchecked. In crystals, the enthalpies of making ZnF₂ and GaF₃ from their metals' oxides and F₂, with O₂ given off, were compared with measured ones, at 298 K and with r²SCAN's harmonic modes. HSE06's were 2.5% off (0.05 eV for each F; a root mean square), within our bar of 0.2 eV, r²SCAN's and DD-PBE0's 3%, and HISS's 6%. In crystalline In₂O₃ and ZnO, r²SCAN's search found no form that traps further electrons. That agrees with measured films of In₂O₃ and (Mg,Zn)O, in which F is a shallow donor, though most of their F gives no carrier. HSE06's gap of amorphous InGaZnO₄ is 21% under measured ones, and DD-PBE0's and HISS's are 8 to 9% over.", "cell": {"atoms": "In12 Ga48 Zn12 O102", "side_Å": 12.86, "film's_density_g/cm³": 5.53}, "site": "cell 5, site 133 (Ga3Zn), an O that was chosen at random, apart from its cell's others", "that_O_in_the_perfect_film": {"its_metals_(and_how_many_O_each_has)": "Ga at 1.85 Å (4 O), Ga at 1.90 Å (5 O), Ga at 2.13 Å (5 O), Zn at 2.20 Å (5 O)", "Bader_charge_e": -1.32, "electron's_potential_energy_over_the_mean_at_O_eV": 0.06, "atoms_within_3.5_Å_of_it_xyz": "O 0.00 0.00 0.00; Ga 1.53 0.60 -0.84; Ga -0.02 -0.21 1.89; Ga -1.95 0.84 -0.02; Zn -0.60 -0.90 -1.92; O -2.10 -0.40 1.36; O -1.89 0.47 -1.86; O -1.14 2.54 0.11; O 1.24 -0.25 -2.50; O 0.22 1.59 2.43; O 2.82 -0.71 -0.55; O 1.64 -1.07 2.25; O 1.83 2.38 -0.86; O 0.12 -3.11 1.11"}, "cell's_gap_eV": {"r²SCAN": 1.69, "HSE06": 2.87, "DD-PBE0": 4.02, "HISS": 3.81, "HSE06, relaxed": 2.9}, "calculated_static_permittivity_in_the_correction": 11.9, "charges": [{"charge": "+1", "starting_structures": "22", "it_is": "a fluoride ion", "its_anions": [{"atom": "F", "its_metals_(and_how_many_O_each_has)": "Ga at 1.89 Å (3 O), Ga at 1.98 Å (4 O)", "Bader_charge_e": -0.8}], "from_the_chosen_site_Å": 0.21, "film's_change": {"furthest_move": "Zn by 0.30 Å"}, "atoms_within_3.5_Å_xyz": "F 0.00 0.00 0.00; Ga 1.46 0.58 -1.05; Ga -0.26 -0.25 1.94; Ga -2.38 0.81 -0.07; O -2.17 -0.49 1.23; Zn -0.93 -0.99 -2.25; O -1.99 0.48 -1.86; O 0.99 -0.33 -2.58; O 2.61 -0.78 -0.64; O -1.42 2.42 0.13; O 1.38 -1.13 2.17; O 0.00 1.53 2.40; O 1.57 2.35 -0.88; O -0.08 -3.17 1.03; Ga 2.88 -1.32 1.14", "its_own_atoms'_wavenumbers_cm⁻¹": [481, 290, 194], "formation_energy_eV": {"r²SCAN": -0.71, "HSE06": -0.47, "DD-PBE0": -0.02, "HISS": -0.11, "HSE06, relaxed": -0.44}, "of_which_the_images'_correction_in_r²SCAN_eV": 0.12, "to_add_for_a_free_energy_eV": {"against": "1 bar of F₂ and 0.2 bar of O₂", "100 °C": -0.06, "400 °C": -0.12}}, {"charge": "−1", "starting_structures": "49, of which 30 shared their charge with a band, or had no bond to hold it", "it_is": "a fluoride ion, with two electrons trapped near it", "its_anions": [{"atom": "F", "its_metals_(and_how_many_O_each_has)": "Ga at 1.91 Å (3 O), Ga at 1.92 Å (4 O)", "Bader_charge_e": -0.8}], "trapped_electrons": {"of_the_highest_filled_level": "Ga with 3 O has 20% (and gains 0.57 e), In with 5 O has 17% (and gains 0.48 e)", "closest_of_those_metals": "Ga–In at 2.60 Å, against 3.52 in the perfect film"}, "from_the_chosen_site_Å": 0.29, "film's_change": {"furthest_move": "Ga by 1.06 Å", "move_over_0.5_Å": "1 Ga and 1 In", "bonds_broken": "1 In–O and 1 Ga–O", "bonds_made": "1 In–O"}, "atoms_within_3.5_Å_xyz": "F 0.00 0.00 0.00; Ga 1.41 0.63 -1.11; Ga -0.27 -0.21 1.89; O -2.25 -0.47 1.21; Ga -2.54 0.81 -0.05; O 0.92 -0.39 -2.53; Zn -1.00 -0.84 -2.40; O -1.97 0.62 -1.79; O 0.05 1.58 2.29; O 1.38 -1.09 2.16; O 2.68 -0.64 -0.65; O -1.59 2.40 0.25; O 1.51 2.40 -0.91; O -0.13 -3.09 0.96; Ga 2.86 -1.24 1.10", "its_own_atoms'_wavenumbers_cm⁻¹": [494, 301, 190], "trapped_electrons'_Kohn–Sham_level_from_the_conduction_edge_eV": {"r²SCAN": -0.06, "HSE06": -0.56, "DD-PBE0": -1.49, "HISS": -0.95, "HSE06, relaxed": -0.78}, "formation_energy_eV": {"r²SCAN": 1.04, "HSE06": 0.82, "DD-PBE0": 0.37, "HISS": 0.59, "HSE06, relaxed": 0.77}, "of_which_the_images'_correction_in_r²SCAN_eV": 0.1, "to_add_for_a_free_energy_eV": {"against": "1 bar of F₂ and 0.2 bar of O₂", "100 °C": -0.06}}], "between_the_charges'_forms_in_r²SCAN_Å": {"+1 and −1": 0.1}, "levels_from_the_conduction_edge_eV": {"(+1/−1)": {"r²SCAN": 0.88, "HSE06": 0.65, "DD-PBE0": 0.19, "HISS": 0.35, "HSE06, relaxed": 0.61}}, "stablest_of_these_charges_at_the_conduction_edge,_before_any_hop": {"r²SCAN": "+1", "HSE06": "+1", "DD-PBE0": "+1", "HISS": "+1", "HSE06, relaxed": "+1"}, "those_methods_agree_on_it": true, "formation_energy_of_this_site's_bare_vacancy,_before_any_settling_elsewhere,_by_charge_eV": {"+2": {"r²SCAN": 3.72, "HSE06": 3.95, "DD-PBE0": 5.0, "HISS": 5.13, "HSE06, relaxed": 3.99}, "0": {"r²SCAN": 3.93, "HSE06": 3.77, "DD-PBE0": 3.88, "HISS": 4.24, "HSE06, relaxed": 3.77}}, "energy_of_filling_it_from_½F₂,_with_electrons_at_the_conduction_edge_eV": {"from charge 0 to +1": {"r²SCAN": -4.65, "HSE06": -4.25, "DD-PBE0": -3.9, "HISS": -4.35, "HSE06, relaxed": -4.21}, "from charge +2 to +1": {"r²SCAN": -4.44, "HSE06": -4.43, "DD-PBE0": -5.01, "HISS": -5.24, "HSE06, relaxed": -4.43}}, "if_it_parts_into_that_vacancy_and_a_distant_ion": {"added_ions_compared_in_this_cell": 2, "formation_energy_of_the_lowest_at_−1_eV": {"r²SCAN": -3.32, "HSE06": -3.32, "DD-PBE0": -3.87, "HISS": -3.98, "HSE06, relaxed": -3.34}, "its_sum_with_the_neutral_vacancy's_eV": {"r²SCAN": 0.62, "HSE06": 0.45, "DD-PBE0": 0.01, "HISS": 0.26, "HSE06, relaxed": 0.42}, "that_sum_over_the_searched_form_at_−1_eV": {"r²SCAN": -0.43, "HSE06": -0.37, "DD-PBE0": -0.35, "HISS": -0.33, "HSE06, relaxed": -0.35}, "level_(+1/−1)_with_that_sum,_from_the_conduction_edge_eV": {"r²SCAN": 0.66, "HSE06": 0.46, "DD-PBE0": 0.02, "HISS": 0.19, "HSE06, relaxed": 0.43}}, "notes": ["At charge −1, in r²SCAN, the highest filled level lies over the conduction edge or within 0.3 eV of it, so in a larger cell the band may take its electrons.", "In r²SCAN, HSE06, DD-PBE0, HISS and relaxed HSE06 it's a shallow donor here, unless the ion can leave its site behind, and this form at −1 is at most metastable."], "note_on_the_runs": "A run of rough relaxations has up to four, with the time of all and the steps of the longest.", "run_times": ["rough r²SCAN relaxations of a search, in our DFT code, 24 runs (174 atoms): 72 to 3,242 s each on 4 vCPUs (AMD EPYC, Intel Xeon).", "relaxations with a learned potential, and not DFT (174 atoms): 6 s on one shared H100.", "r²SCAN relaxation and single point, in our DFT code, 3 runs (174 atoms): 245 to 364 s each on 8 vCPUs (AMD EPYC, Intel Xeon).", "single points in HSE06, DD-PBE0, HISS, with the search for lower states, in our DFT code, 3 runs (174 atoms): 41 to 50 s each on one H100.", "HSE06 relaxation and single point, in our DFT code, 3 runs (174 atoms): 23 to 25 s each on one H100.", "r²SCAN force constants by finite differences, in our DFT code, 3 runs (174 atoms): 261 to 1,084 s each on 8 vCPUs (AMD EPYC, Intel Xeon).", "the molecule F₂ in each method, with its modes, in our DFT code (2 atoms): 341 s on 8 vCPUs (Intel Xeon).", "the molecule O₂ in each method, in our DFT code (2 atoms): 68 s on one H200.", "single points in r²SCAN, HSE06, DD-PBE0, HISS, with the search for lower states, in our DFT code (174 atoms): 129 s on one H100.", "single points in HSE06, with the search for lower states, in our DFT code (174 atoms): 39 s on one H100."]}